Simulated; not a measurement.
{"formula": "Mn5B3", "space_group": "I4/mcm", "property": "Bader charges", "method": {"name": "r²SCAN, with Bader's analysis of the density", "program": "our DFT code", "known_error": "In our tests on over 100 crystals, our DFT code's and VASP's mean charges of an element differed by 0.01 e in the median, and by about 0.3 e at most, in perchlorates, where our DFT code's match a calculation with all the electrons."}, "notes": ["Sites are numbered by element in the order of the structure's list, and are given only where an element's atoms differ by 0.05 e or more.", "A Bader charge is not an oxidation state: in a salt it's usually smaller, and in an alloy it also counts how the atoms share the space.", "Our own script averages the atoms' charges, and gives any maximum of the density on a bond between two like atoms of a non-metal or metalloid to those atoms.", "Electrons between the atoms, as in an electride, count as an atom's unless the density has a maximum there.", "The remaining notes are on the crystal's structure and ground state.", "r²SCAN can give a metal moments that are too large, or that the real one lacks, and can choose the wrong order."], "values": {"mean_charges_e": {"Mn": 0.53, "B": -0.88}, "charges_of_unlike_sites_e": {"Mn1": 0.42, "Mn2": 0.55, "B1": -0.99, "B2": -0.82}, "mean_basin_volumes_Å3": {"Mn": 9.4, "B": 8.6}}, "structure": {"cell": {"a": 5.372, "c": 10.103}, "sites": [["Mn", "4c", 0, 0, 0], ["Mn", "16l", 0.1716, 0.6716, 0.1445], ["B", "4a", 0, 0, 0.25], ["B", "8h", 0.3813, 0.8813, 0]], "relaxed_in": "r²SCAN", "starting_structure": "a calculated one, made by putting other elements into a structure from the Materials Project or the Crystallography Open Database and relaxing it with the learned potential PET-OMat"}, "ground_state": {"method": "r²SCAN", "program": "our DFT code", "energy_above_hull_meV_per_atom": 42, "magnetic_order": "ferromagnetic"}, "run_times": {"this_property": ["Our DFT code, r²SCAN single point with Bader charges (16 atoms, 600 k-points, spin-polarised): 38 s on 16 vCPUs (AMD EPYC)."]}}